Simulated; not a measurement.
{"formula": "NiPd4", "space_group": "I4/mmm", "property": "magnetic moments under pressure", "method": {"name": "r²SCAN, from cells of slightly less and more volume with the shape and atoms relaxed, at 0 K", "program": "dft", "known_error": "In our tests of r²SCAN on three strongly magnetic metals, the net moment's fall with pressure was within 12% of the measured one in two of them, but three times too small in YFe₂, and in 29 crystals whose d ln m/d ln V was 1 or more, another meta-GGA found no magnetic order in half, and typically differed by a factor of two in the rest."}, "notes": ["The remaining notes are on the crystal's structure and ground state.", "r²SCAN can give a metal moments that are too large, or that the real one lacks, and can choose the wrong order."], "values": {"log_moment_slope_with_log_volume": 0.4, "hydrostatic_bulk_modulus_GPa": 185}, "structure": {"cell": {"a": 2.746, "c": 18.782}, "sites": [["Ni", "2a", 0, 0, 0], ["Pd", "4e", 0, 0, 0.1968], ["Pd", "4e", 0, 0, 0.4103]], "relaxed_in": "r²SCAN", "starting_structure": "a calculated one from the Alexandria database"}, "ground_state": {"method": "r²SCAN", "program": "dft", "energy_above_hull_meV_per_atom": 2, "magnetic_order": "ferromagnetic"}, "notes_on_the_results": {"notes": ["With 2% less and more volume (steps of 0.02 in ln V), and the shape and atoms relaxed, in the same magnetic order, the pressure changes by +3.91 and −3.50 GPa, which is a bulk modulus of 185 GPa. Each 1% of volume changes a by 0.34% and c by 0.32%.", "The integral of the spin density's size, which is 0.50 μB per atom, changes by −0.80% when squeezed and by +0.81% when stretched, so d ln m/d ln V is 0.40. The net moment changes by −0.015 and +0.015 μB per formula unit."]}, "run_times": {"this_property": ["r²SCAN relaxation in a fixed cell, 7 runs (5 atoms, 1,323 k-points, spin-polarised): from 10 s (2 steps) to 19 s (3 steps) on 16 vCPUs (AMD EPYC), summing to 99 s."]}}